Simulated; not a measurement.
{"material": "Sb(0001) on SnO₂(100) (rutile structure)", "family": "metal films on oxides and halides", "design": {"metal": "Sb(0001)", "substrate": "SnO2(100)"}, "interface": "Sb(0001) on SnO₂(100) (rutile structure)", "metal_structure": "α-arsenic", "model": "A clean film on a clean face, at 0 K. It is strained to a common cell with at least six of its atoms to a layer, and never to a smaller one or a multiple of that, even where the two lattices match, so it usually meets the face at many different sites. The work of adhesion is the work to part them, or twice the metal's surface energy if that is less. The contact angle follows from it by the Young–Dupré equation.", "method": "r²SCAN+rVV10 with PAW at 450 eV, in the DFT code. The learned potential PET-MAD searched for the face's reconstruction and the film's placing, and DFT relaxed the lowest that it found, with the ceramic's lower half held and the film's outer layers rigid. There is no dipole correction. Each material's crystal and surface energy, and an insulator's band edges, were calculated once beforehand, and aren't among this design's timed runs.", "check_against_measurements": {"summary": "The work of adhesion was compared with published wetting, mostly read at second hand (Harding 1970, Ogino 1973, Li 1992, Gladkikh 2015, and others). Nearly all is of liquid drops, whose works were divided by 0.78, the median ratio of the liquids' measured tensions to the calculated surface energies. On 46 pairs, changes were 0.73 J/m² off, against 0.84 for predicting none, but changes of substrate alone were no better than predicting none, and Fe, Co and Ni on silica came out about 1 J/m² too low. So the least change is supported only for a change of metal. A single contact angle, fitted to all pairs, does better, at 0.60. Pairs that reacted in the laboratory were left out, though some are allowed here, such as Ti on MgO. The angle was not scored, and the height and the barrier are unchecked. Three pairs that were found later, on Y₂O₃ and BaTiO₃, were missed by 0.4 to 0.6 J/m², and leave those figures nearly as they are. Only 16 of the listed crystals were compared, so the rest are unchecked, as are films of Sb, Bi and compounds.", "properties": {"work of adhesion": {"bar": "missed, with an error in a change of 0.73 J/m² where at most 0.45 was allowed, and 73% of signs right where 80% were needed", "least_change_taken_as_resolved": "0.8 J/m²"}}, "failed": {"a work of adhesion's change between two substrates": "an error in a change of 0.68 J/m², against a bar of 0.45 and 0.60 for predicting no change"}}, "warnings": ["A barrier below about 1 eV may be no barrier at all, since r²SCAN's Fermi level stops near its own conduction edge, which lies up to 0.8 eV below HSE06's."], "caution": "Some of these results are doubtful; see the notes after them.", "work_of_adhesion_J_per_m2": 0.42, "work_to_part_J_per_m2": 0.42, "work_to_part_before_sides_relax_J_per_m2": 0.46, "work_to_part_by_PET_MAD_J_per_m2": 0.28, "given_back_as_sides_relax_J_per_m2": {"film": 0.02, "ceramic": 0.02}, "contact_angle_degrees": 67, "metal_surface_energy_J_per_m2": 0.3, "ceramic_surface_energy_mean_of_both_faces_J_per_m2": 1.69, "first_layer_above_highest_ceramic_atom_angstrom": 2.33, "first_layer_to_nearest_ceramic_atom": {"Sb–O": {"least_angstrom": 2.6, "mean_angstrom": 2.96, "film_atoms": 7, "film_atoms_near_the_least": 2, "near_means_within_angstrom": 0.35}, "Sb–Sn": {"least_angstrom": 3.53, "mean_angstrom": 3.8, "film_atoms": 7, "film_atoms_near_the_least": 5, "near_means_within_angstrom": 0.35}}, "in_the_top_angstrom_of_a_cell_of_the_bare_face": "1 O", "area_angstrom2": 121.4, "film_principal_strains": [0.0695, -0.0003], "angle_as_laid_between_film_shortest_in_plane_bond_and_face_shortest_repeat_degrees": 8.4, "k_mesh": [3, 2, 1], "electron_barrier_with_HSE06_edges_eV": -0.49, "ceramic_HSE06_gap_on_its_mesh_eV": 2.92, "barrier_range_over_the_middle_atoms_eV": 0.17, "barrier_definition": "The bulk's HSE06 conduction edge, lined up on the electrostatic potential at the slab's middle atoms, less the slab's r²SCAN+rVV10 Fermi level. The range is the span of those atoms' line-ups. That span is between single sites of a thin, relaxed slab, and isn't the mean's error. In 173 test designs the innermost atoms alone moved the mean by at most about 0.25 eV.", "bulk_HSE06_and_r2SCAN_edges_seconds_on_16_CPUs": 33, "crystals": ["Sb is indexed in R-3m, with a = 4.328 Å, c = 11.344 Å, as DFT relaxed it. It started from the Crystallography Open Database's entry 9009655, which PET-MAD relaxed first."], "structure_relaxed_by_PET_MAD": {"cell_angstrom": [[-4.746, 6.395, 0.0], [-14.238, -6.395, 0.0], [0.0, 0.0, 31.982]], "elements": ["O", "O", "O", "O", "O", "O", "O", "O", "Sn", "Sn", "Sn", "Sn", "Sn", "Sn", "Sn", "Sn", "O", "O", "O", "O", "O", "O", "O", "O", "O", "O", "O", "O", "O", "O", "O", "O", "Sn", "Sn", "Sn", "Sn", "Sn", "Sn", "Sn", "Sn", "O", "O", "O", "O", "O", "O", "O", "O", "O", "O", "O", "O", "O", "O", "O", "O", "Sn", "Sn", "Sn", "Sn", "Sn", "Sn", "Sn", "Sn", "O", "O", "O", "O", "O", "O", "O", "O", "O", "O", "O", "O", "O", "O", "O", "O", "Sn", "Sn", "Sn", "Sn", "Sn", "Sn", "Sn", "Sn", "O", "O", "O", "O", "O", "O", "O", "O", "Sb", "Sb", "Sb", "Sb", "Sb", "Sb", "Sb", "Sb", "Sb", "Sb", "Sb", "Sb", "Sb", "Sb", "Sb", "Sb", "Sb", "Sb", "Sb", "Sb", "Sb", "Sb", "Sb", "Sb", "Sb", "Sb", "Sb", "Sb", "Sb", "Sb", "Sb", "Sb", "Sb", "Sb", "Sb", "Sb", "Sb", "Sb", "Sb", "Sb", "Sb", "Sb"], "positions_angstrom": [[-13.566, -1.598, 5.5], [-4.074, 4.796, 5.5], [-4.074, 1.599, 5.5], [-8.82, 1.599, 5.5], [-13.566, 1.599, 5.5], [-13.566, -4.796, 5.5], [-4.074, -1.598, 5.5], [-8.82, -1.598, 5.5], [-9.429, -3.197, 6.531], [-14.175, -3.197, 6.531], [-18.921, 0.0, 6.531], [-4.683, 0.0, 6.531], [-9.429, 0.0, 6.531], [-14.175, 0.0, 6.531], [-4.683, 3.198, 6.531], [-9.429, 3.198, 6.531], [-10.537, -1.598, 7.392], [-15.283, -1.598, 7.392], [-15.283, -4.796, 7.392], [-5.791, 1.599, 7.392], [-10.537, 1.599, 7.392], [-15.283, 1.599, 7.392], [-5.791, 4.796, 7.392], [-5.791, -1.598, 7.392], [-12.835, -3.197, 8.046], [-3.343, 3.198, 8.046], [-3.343, 0.0, 8.046], [-8.089, 0.0, 8.046], [-12.835, 0.0, 8.046], [-17.581, 0.0, 8.046], [-8.089, 3.198, 8.046], [-8.089, -3.197, 8.046], [-11.866, -1.599, 8.936], [-16.612, -1.599, 8.936], [-2.374, 1.599, 8.936], [-7.12, 1.599, 8.936], [-11.866, 1.599, 8.936], [-11.866, -4.796, 8.936], [-7.12, 4.796, 8.936], [-7.12, -1.599, 8.936], [-10.943, -3.197, 9.857], [-15.689, -3.197, 9.857], [-1.451, 0.0, 9.857], [-6.197, 0.0, 9.857], [-10.943, -0.0, 9.857], [-15.689, 0.0, 9.857], [-6.197, 3.197, 9.857], [-10.943, 3.197, 9.857], [-13.286, -1.592, 10.446], [-3.801, 4.794, 10.453], [-3.804, 1.6, 10.451], [-8.545, 1.6, 10.449], [-13.288, 1.602, 10.452], [-13.292, -4.798, 10.442], [-3.804, -1.597, 10.446], [-8.545, -1.6, 10.452], [-9.508, -3.199, 11.319], [-14.235, -3.197, 11.308], [-0.009, -0.001, 11.312], [-4.764, -0.001, 11.313], [-9.506, -0.002, 11.311], [-14.242, 0.004, 11.317], [-4.763, 3.196, 11.316], [-9.506, 3.2, 11.311], [-10.455, -1.598, 12.252], [-15.198, -1.6, 12.221], [-15.2, -4.796, 12.234], [-5.712, 1.599, 12.259], [-10.453, 1.602, 12.244], [-15.206, 1.597, 12.247], [-5.71, 4.797, 12.257], [-5.716, -1.598, 12.253], [-12.914, -3.195, 12.883], [-3.443, 3.2, 12.893], [-3.432, -0.003, 12.874], [-8.179, 0.001, 12.881], [-12.921, 0.0, 12.906], [-17.676, 0.008, 12.892], [-8.182, 3.206, 12.884], [-8.181, -3.209, 12.895], [-11.825, -1.597, 13.741], [-16.569, -1.589, 13.69], [-2.343, 1.599, 13.694], [-7.109, 1.604, 13.719], [-11.817, 1.598, 13.731], [-11.828, -4.792, 13.737], [-7.093, 4.799, 13.726], [-7.107, -1.607, 13.72], [-11.272, -3.197, 14.849], [-15.976, -3.194, 14.781], [-1.823, 0.014, 14.849], [-6.554, -0.002, 14.835], [-11.222, 0.008, 14.83], [-15.987, -0.018, 14.812], [-6.557, 3.193, 14.852], [-11.268, 3.203, 14.844], [-6.181, 4.825, 17.444], [-10.294, 6.672, 17.394], [-13.707, 3.944, 17.353], [-17.099, 1.208, 17.47], [-14.354, 8.464, 17.303], [-17.793, 5.719, 17.38], [-6.919, 9.378, 17.518], [-8.739, 4.475, 18.813], [-12.811, 6.352, 18.806], [-16.208, 3.664, 18.85], [-5.356, 7.248, 18.945], [-12.133, 1.796, 18.748], [-20.287, 5.47, 18.886], [-9.457, 9.077, 18.932], [-3.882, 5.179, 21.191], [-7.95, 7.006, 21.191], [-11.34, 4.265, 21.191], [-14.73, 1.525, 21.191], [-12.018, 8.833, 21.191], [-15.408, 6.092, 21.191], [-18.798, 3.352, 21.191], [-6.368, 4.874, 22.701], [-10.436, 6.702, 22.701], [-13.826, 3.961, 22.701], [-17.216, 1.22, 22.701], [-14.504, 8.529, 22.701], [-17.894, 5.788, 22.701], [-7.046, 9.442, 22.701], [-8.854, 4.57, 24.972], [-12.922, 6.397, 24.972], [-16.312, 3.656, 24.972], [-5.464, 7.31, 24.972], [-12.244, 1.829, 24.972], [-20.38, 5.483, 24.972], [-9.532, 9.138, 24.972], [-3.882, 5.179, 26.482], [-7.95, 7.006, 26.482], [-11.34, 4.265, 26.482], [-14.73, 1.525, 26.482], [-12.018, 8.833, 26.482], [-15.408, 6.092, 26.482], [-18.798, 3.352, 26.482]]}, "structure_relaxed_by_DFT": {"cell_angstrom": [[-4.746, 6.395, 0.0], [-14.238, -6.395, 0.0], [0.0, 0.0, 31.982]], "elements": ["O", "O", "O", "O", "O", "O", "O", "O", "Sn", "Sn", "Sn", "Sn", "Sn", "Sn", "Sn", "Sn", "O", "O", "O", "O", "O", "O", "O", "O", "O", "O", "O", "O", "O", "O", "O", "O", "Sn", "Sn", "Sn", "Sn", "Sn", "Sn", "Sn", "Sn", "O", "O", "O", "O", "O", "O", "O", "O", "O", "O", "O", "O", "O", "O", "O", "O", "Sn", "Sn", "Sn", "Sn", "Sn", "Sn", "Sn", "Sn", "O", "O", "O", "O", "O", "O", "O", "O", "O", "O", "O", "O", "O", "O", "O", "O", "Sn", "Sn", "Sn", "Sn", "Sn", "Sn", "Sn", "Sn", "O", "O", "O", "O", "O", "O", "O", "O", "Sb", "Sb", "Sb", "Sb", "Sb", "Sb", "Sb", "Sb", "Sb", "Sb", "Sb", "Sb", "Sb", "Sb", "Sb", "Sb", "Sb", "Sb", "Sb", "Sb", "Sb", "Sb", "Sb", "Sb", "Sb", "Sb", "Sb", "Sb", "Sb", "Sb", "Sb", "Sb", "Sb", "Sb", "Sb", "Sb", "Sb", "Sb", "Sb", "Sb", "Sb", "Sb"], "positions_angstrom": [[-13.566, -1.598, 5.5], [-4.074, 4.796, 5.5], [-4.074, 1.599, 5.5], [-8.82, 1.599, 5.5], [-13.566, 1.599, 5.5], [-13.566, -4.796, 5.5], [-4.074, -1.598, 5.5], [-8.82, -1.598, 5.5], [-9.429, -3.197, 6.531], [-14.175, -3.197, 6.531], [-18.921, 0.0, 6.531], [-4.683, 0.0, 6.531], [-9.429, 0.0, 6.531], [-14.175, 0.0, 6.531], [-4.683, 3.198, 6.531], [-9.429, 3.198, 6.531], [-10.537, -1.598, 7.392], [-15.283, -1.598, 7.392], [-15.283, -4.796, 7.392], [-5.791, 1.599, 7.392], [-10.537, 1.599, 7.392], [-15.283, 1.599, 7.392], [-5.791, 4.796, 7.392], [-5.791, -1.598, 7.392], [-12.835, -3.197, 8.046], [-3.343, 3.198, 8.046], [-3.343, 0.0, 8.046], [-8.089, 0.0, 8.046], [-12.835, 0.0, 8.046], [-17.581, 0.0, 8.046], [-8.089, 3.198, 8.046], [-8.089, -3.197, 8.046], [-11.866, -1.599, 8.936], [-16.612, -1.599, 8.936], [-2.374, 1.599, 8.936], [-7.12, 1.599, 8.936], [-11.866, 1.599, 8.936], [-11.866, -4.796, 8.936], [-7.12, 4.796, 8.936], [-7.12, -1.599, 8.936], [-10.943, -3.197, 9.857], [-15.689, -3.197, 9.857], [-1.451, 0.0, 9.857], [-6.197, 0.0, 9.857], [-10.943, 0.0, 9.857], [-15.689, 0.0, 9.857], [-6.197, 3.197, 9.857], [-10.943, 3.197, 9.857], [-13.289, -1.596, 10.416], [-3.808, 4.791, 10.428], [-3.815, 1.6, 10.425], [-8.554, 1.602, 10.413], [-13.3, 1.602, 10.417], [-13.296, -4.802, 10.417], [-3.818, -1.591, 10.412], [-8.556, -1.606, 10.417], [-9.508, -3.199, 11.324], [-14.223, -3.2, 11.316], [-0.001, -0.004, 11.322], [-4.766, 0.001, 11.328], [-9.497, -0.002, 11.309], [-14.232, 0.007, 11.317], [-4.759, 3.194, 11.331], [-9.501, 3.207, 11.31], [-10.471, -1.597, 12.212], [-15.212, -1.598, 12.161], [-15.213, -4.8, 12.197], [-5.734, 1.6, 12.238], [-10.466, 1.605, 12.192], [-15.226, 1.595, 12.207], [-5.725, 4.798, 12.228], [-5.738, -1.598, 12.227], [-12.911, -3.196, 12.895], [-3.442, 3.204, 12.906], [-3.432, 0.0, 12.874], [-8.178, -0.0, 12.868], [-12.912, 0.002, 12.896], [-17.675, 0.002, 12.907], [-8.183, 3.215, 12.869], [-8.178, -3.222, 12.882], [-11.803, -1.594, 13.746], [-16.523, -1.587, 13.678], [-2.316, 1.605, 13.704], [-7.119, 1.604, 13.726], [-11.79, 1.592, 13.706], [-11.802, -4.795, 13.752], [-7.086, 4.802, 13.723], [-7.112, -1.618, 13.728], [-11.123, -3.189, 14.76], [-15.82, -3.18, 14.682], [-1.753, 0.013, 14.803], [-6.506, -0.008, 14.804], [-11.084, 0.019, 14.736], [-15.815, -0.022, 14.705], [-6.505, 3.196, 14.806], [-11.171, 3.187, 14.772], [-6.127, 4.796, 17.271], [-10.19, 6.648, 17.158], [-13.697, 3.92, 16.984], [-17.177, 1.198, 17.203], [-14.277, 8.404, 16.976], [-17.845, 5.675, 17.035], [-6.967, 9.343, 17.339], [-8.704, 4.377, 18.566], [-12.753, 6.278, 18.512], [-16.187, 3.649, 18.537], [-5.368, 7.24, 18.769], [-12.1, 1.733, 18.389], [-20.301, 5.463, 18.621], [-9.459, 9.04, 18.794], [-3.895, 5.199, 20.903], [-7.963, 7.026, 20.903], [-11.353, 4.285, 20.903], [-14.743, 1.544, 20.903], [-12.031, 8.853, 20.903], [-15.421, 6.112, 20.903], [-18.811, 3.372, 20.903], [-6.381, 4.894, 22.413], [-10.449, 6.721, 22.413], [-13.839, 3.981, 22.413], [-17.229, 1.24, 22.413], [-14.517, 8.548, 22.413], [-17.907, 5.808, 22.413], [-7.059, 9.462, 22.413], [-8.867, 4.59, 24.684], [-12.935, 6.417, 24.684], [-16.325, 3.676, 24.684], [-5.477, 7.33, 24.684], [-12.257, 1.849, 24.684], [-20.393, 5.503, 24.684], [-9.545, 9.157, 24.684], [-3.895, 5.199, 26.195], [-7.963, 7.026, 26.195], [-11.353, 4.285, 26.195], [-14.743, 1.544, 26.195], [-12.031, 8.853, 26.195], [-15.421, 6.112, 26.195], [-18.811, 3.372, 26.195]]}, "notes_on_the_results": {"known_limit": "The work to part is the strained film's, while the metal's surface energy is the unstrained one. The contact angle, the cap on the work of adhesion and any interface energy therefore mix the two, and may be biased where the strain changes the film's area by over 5%, as it does in this cell. The size of that bias wasn't calculated. The size of a negative barrier is unsure. Such a value says only that this method finds no barrier, with r²SCAN+rVV10's Fermi level above even HSE06's bulk conduction edge. Electrons can then enter the ceramic and bend its bands over 1 to 3 nm, so the value depends on the depth at which it's read, which here is the middle of a thin slab. On TiO₂ and titanates, and less so on NaTaO₃ and WO₃, a negative value may come more from the line-up than from bending, as it depends on which atoms place the edge. Which atoms place the edge correctly wasn't established."}, "run_times": ["search of a film's placings with PET-MAD (138 atoms): 105 s on 16 vCPUs (AMD EPYC).", "r²SCAN+rVV10 relaxation of a slab, 5 runs (42 to 138 atoms): 45 to 520 s each on 16 vCPUs (AMD EPYC, Intel Xeon).", "r²SCAN+rVV10 levels of a slab (138 atoms): 128 s on 16 vCPUs (AMD EPYC)."]}